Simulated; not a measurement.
{"material": "amorphous La₅₇Hf₄₃ oxide", "nominal_atomic_percent": {"Hf": 15.84, "La": 20.99, "O": 63.17}, "how_its_cells_were_made": "The learned potential PET-MAD-S 1.6 cooled 6 melts of about 101 atoms (starting temperature 4400 to 4500 K) at 97 to 98 K/ps, with its pressure corrected to DFT's, to 45% of their starting temperature, and then to 300 K in a few ps. VASP, in r²SCAN+rVV10 without spin, then relaxed each glass's atoms and volume at 0 K. Springs kept the hot anions from pairing. So fast a quench leaves more disorder than a real glass has, and the composition may really crystallise or unmix.", "cell": "Number 3 of 6. One cell's values scatter about the glass's.", "atoms_in_the_cell": {"Hf": 16, "La": 22, "O": 65}, "structure": {"method": "A learned potential's quench, last relaxed in r²SCAN+rVV10 by our DFT code.", "cubic_cell_side_angstrom": 11.45, "positions_angstrom": {"Hf": [[1.93, 4.86, 0.17], [7.89, 1.45, 0.35], [1.86, 3.12, 2.91], [6.31, 7.46, 4.35], [3.24, 8.8, 0.85], [9.45, 10.13, 0.8], [0.62, 4.52, 5.43], [6.12, 0.96, 9.21], [9.35, 1.09, 8.8], [10.19, 4.56, 1.41], [9.3, 5.52, 4.2], [3.83, 5.31, 5.48], [4.3, 6.14, 1.6], [10.89, 6.67, 10.28], [0.52, 7.7, 6.25], [7.08, 2.86, 6.41]], "La": [[6.17, 3.76, 3.09], [6.43, 10.29, 6.63], [0.21, 1.77, 11.26], [2.79, 6.93, 8.95], [6.19, 10.11, 2.06], [7.94, 7.02, 0.92], [2.46, 3.2, 8.5], [5.8, 8.95, 10.16], [0.77, 7.09, 2.77], [0.8, 9.94, 10.46], [9.96, 4.33, 7.97], [3.26, 9.0, 4.88], [3.92, 1.48, 5.25], [3.84, 1.48, 0.48], [6.78, 6.52, 7.49], [2.96, 10.71, 8.16], [0.36, 0.94, 6.15], [9.44, 1.88, 3.56], [6.04, 4.29, 10.51], [9.49, 9.16, 4.5], [0.86, 10.88, 2.85], [9.37, 9.13, 8.61]], "O": [[6.25, 5.46, 1.27], [5.31, 3.79, 5.57], [2.59, 1.33, 7.17], [9.33, 5.3, 11.2], [2.13, 0.36, 10.19], [5.52, 6.56, 9.48], [0.37, 2.35, 4.15], [11.19, 11.16, 0.77], [10.12, 8.53, 10.99], [4.88, 7.11, 5.93], [0.56, 3.18, 6.96], [1.34, 9.12, 1.17], [4.92, 5.86, 3.6], [8.93, 2.08, 7.05], [10.51, 7.03, 4.81], [2.52, 3.72, 4.91], [3.44, 5.11, 7.45], [4.06, 4.6, 0.14], [5.15, 10.69, 8.72], [3.92, 2.5, 2.93], [2.85, 6.8, 0.12], [10.52, 2.62, 9.4], [3.97, 10.6, 1.43], [1.08, 5.35, 9.74], [7.63, 9.26, 0.26], [9.45, 6.66, 8.83], [9.19, 0.15, 10.71], [9.53, 2.5, 1.04], [9.63, 6.35, 2.32], [10.37, 11.39, 4.48], [7.51, 8.15, 2.91], [1.79, 1.41, 1.78], [2.19, 3.03, 10.77], [6.39, 2.61, 1.0], [3.2, 7.78, 2.64], [5.95, 1.44, 7.11], [3.25, 9.06, 10.19], [5.23, 8.0, 0.96], [7.32, 2.14, 4.52], [7.8, 11.26, 8.34], [11.44, 4.84, 3.45], [7.52, 8.33, 5.73], [0.24, 5.85, 6.97], [7.66, 2.19, 9.86], [0.56, 3.62, 1.22], [2.25, 8.54, 7.08], [8.7, 4.06, 2.88], [8.24, 0.07, 1.9], [5.51, 9.37, 4.16], [10.25, 9.25, 2.38], [10.52, 8.99, 6.69], [9.93, 4.21, 5.55], [2.54, 5.02, 2.2], [7.42, 4.33, 7.79], [4.77, 2.38, 9.65], [10.87, 11.29, 8.42], [0.2, 6.06, 0.66], [4.27, 10.69, 6.2], [6.17, 0.22, 11.13], [0.56, 7.98, 9.21], [1.98, 6.3, 5.1], [7.11, 8.64, 8.34], [2.14, 0.03, 4.71], [0.91, 8.85, 4.48], [7.44, 5.77, 4.85]]}}, "density": {"method": "The volume that VASP's r²SCAN+rVV10 gave after the learned potential's quench.", "known_error": "It was 4% from the measured density (root mean square) in 45 oxide glasses and dense films.", "g_per_cm3": 7.69}, "thermal_conductivity": {"method": "Calculated by the harmonic theory of Allen and Feldman, in r²SCAN+rVV10 without spin, by our plane-wave PAW DFT code. That relaxed the cell's atoms again at its volume, to 0.003 eV/Å, and found its force constants by perturbation theory, at 500 eV and Γ. They were interpolated to 4×4×4 wavevectors, with the long-ranged forces of the Born charges. A mode's diffusivity sums its couplings to the others by the heat flux, and we gave that sum's delta function a Gaussian's standard deviation of 0.9 meV, which is four spacings of the lower half of the modes. The modes have Bose–Einstein statistics, and the structure is frozen at every temperature. Anharmonicity, the long free paths of sound waves, any electrons' heat and a film's interfaces are left out.", "known_error": "It usually reads low, and it failed its check on films. For about 55 bulk oxide glasses at room temperature, it gave a median 0.8 of the measured value, and 0.65 to 1.1 for eight in ten. About a quarter of those were measured as diffusivities, which we multiplied by our own heat capacities. For 19 oxide and nitride films the median was 0.8 too, but that range was 0.5 to 1.6, and it predicted the changes between one laboratory's films no better than assuming none. In–Zn and In–Ga–Zn oxides read 0.45 to 0.75, and no oxide of Hf or Zr could be checked. Other temperatures are nearly unchecked, and the cold values can be much lower still, as Si₃N₄'s was at 100 K.", "at_300_k_w_per_m_k": 0.78, "along_x_y_and_z_at_300_k_w_per_m_k": [0.774, 0.81, 0.757], "by_temperature_w_per_m_k": {"100 K": 0.419, "150 K": 0.565, "200 K": 0.667, "250 K": 0.735, "300 K": 0.78, "400 K": 0.834, "500 K": 0.863, "600 K": 0.88}}, "dielectric_response": {"method": "Perturbation theory in r²SCAN+rVV10 by our DFT code, on a shifted 2×2×2 mesh, with the ions' part from the harmonic modes at Γ. One soft mode can dominate that part in a cell.", "known_error": "These weren't themselves checked against measurements. In 356 oxide cells both constants were a median 2% above those of a method in VASP, whose static constant erred by about 25% against measured oxides. That one was 1.6 to 1.8 times too high for five of nine films with much La or Zr, and only 0.4 to 0.6 of the four highest measured constants, those of Nb₂O₅, SrTa₂O₆, LaLuO₃ and a bismuth borate.", "electronic_dielectric_constant": 4.39, "static_dielectric_constant": 24.6, "mean_born_charges_e": {"Hf": 4.82, "La": 4.18, "O": -2.6}}, "run_times": ["r²SCAN+rVV10 relaxation, perturbation theory with a field and Allen–Feldman sums in our DFT code (103 atoms): 1,219 s on 16 vCPUs (AMD EPYC)."]}